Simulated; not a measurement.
{"formula": "Nb2C", "space_group": "P-3m1", "property": "thermal expansion", "method": {"name": "the quasi-harmonic approximation to first order (Grüneisen's relation), by finite displacements in r²SCAN", "program": "The DFT code for the forces and stresses, with our own scripts for the phonons and their sums", "known_error": "In our test of r²SCAN on 24 metals, mostly elements, the mean coefficient near 300 K was typically 10% from the measured one, and nine in ten were within 27%, while along an axis r²SCAN and PBEsol differed by up to 7 × 10⁻⁶/K in seven metals, and by 17 in a layered one."}, "notes": ["The phonons are frozen waves at 4 special wavevectors, in supercells of up to 12 atoms, with the crystal pulled and pushed by up to 0.8%.", "The modes and the stiffness are kept as at 0 K, so above 300 K a real crystal's coefficient usually rises further than these do.", "The full quasi-harmonic approximation, which lets the crystal soften as it swells and here, as a simplification, takes each frequency as a straight line in the strain, is no surer than the first order.", "In our test, a finer set of wavevectors typically moved the Grüneisen parameter of a group of modes by under 0.1, but by up to 0.4, and its mean frequency by up to 6%.", "The listed modes are at the volume of 0 K, and their Grüneisen parameters are for pressure from all sides. A single mode's is less sure than a group's, above all at a low frequency.", "In a metal the axes are much less sure than their mean.", "Left out are defects, melting and other changes of phase, and any anharmonicity beyond the modes' shift with strain.", "A mean coefficient is over the directions, and at one temperature unless a range is named. The bulk moduli are Reuss's bound. Those at 0 and 300 K are the static lattice's at those temperatures' volumes, so they have only the softening that comes from swelling. The modes are grouped by frequency, and their Grüneisen parameters are weighted by heat capacity. Those, the thermal pressures and any compliances are at the volume of 0 K with zero-point motion, and the mean coefficient is the thermal pressure over three times the modulus there.", "Wavevectors q are in the reciprocal axes of the conventional cell.", "The remaining notes are on the crystal's structure and ground state.", "A real form can lie above another if it is made at high pressure or temperature. DFT can also misrank two forms, as r²SCAN puts rutile above anatase, and hcp Co above bcc."], "caution": "The crystal's structure or ground state is in some doubt; see the notes after the results.", "structure": {"cell": {"a": 3.133, "c": 4.983}, "sites": [["Nb", "2d", "1/3", "2/3", 0.2504], ["C", "1a", 0, 0, 0]], "relaxed_in": "r²SCAN", "starting_structure": "a calculated one from the Materials Project"}, "values": {"mean_linear_expansion_at_300_K_1e-6_per_K": 4.6, "expansion_by_axis_at_300_K_1e-6_per_K": {"a": 5.2, "b": 5.2, "c": 3.5}, "thermal_pressure_by_axis_at_300_K_MPa_per_K": {"a": 3.4, "b": 3.4, "c": 2.8}, "compliances_at_0_K_per_TPa": {"S11 + S12": 2.0, "S13": -0.56, "S33": 2.62}, "mean_linear_expansion_by_temperature_1e-6_per_K": {"100 K": 2.1, "200 K": 3.8, "300 K": 4.6, "400 K": 5.0, "500 K": 5.3, "700 K": 5.5, "1000 K": 5.6, "1300 K": 5.6}, "mean_linear_expansion_from_300_to_1000_K_1e-6_per_K": 5.3, "fully_quasi_harmonic_expansion_at_300_K_1e-6_per_K": 4.7, "mean_gruneisen_parameter_at_300_K": 1.35, "mean_frequency_by_third_of_the_modes_cm-1": {"lowest": 163, "middle": 235, "highest": 598}, "gruneisen_parameter_by_third_of_the_modes": {"lowest": 1.4, "middle": 1.5, "highest": 1.2}, "part_of_mean_expansion_by_third_of_the_modes_1e-6_per_K": {"lowest": 1.8, "middle": 1.9, "highest": 0.9}, "thermal_pressure_at_300_K_MPa_per_K": 3.2, "zero_point_swelling_percent_of_volume": 0.4, "volume_at_300_K_Å3_per_atom": 14.21, "density_at_300_K_g_per_cm3": 7.7, "static_bulk_modulus_GPa": 232, "bulk_modulus_at_0_K_GPa": 228, "bulk_modulus_at_300_K_GPa": 226, "heat_capacity_at_constant_pressure_at_300_K_J_per_K_mol_atoms": 20.1, "specific_heat_at_300_K_J_per_g_K": 0.305, "electrons_part_of_heat_capacity_J_per_K_mol_atoms": 0.2, "calculated_wavevectors": [{"at": "q = (1/4, 0, 0)", "percent_of_zone": 25.0, "modes_as_cm-1_and_gruneisen_parameter": [[114, 1.0], [121, 1.2], [178, 1.47], [189, 1.85], [219, 1.31], [265, 1.44], [580, 1.34], [594, 1.19], [605, 1.13]]}, {"at": "q = (1/4, 0, 1/2)", "percent_of_zone": 25.0, "modes_as_cm-1_and_gruneisen_parameter": [[122, 1.1], [160, 1.3], [176, 1.46], [183, 1.36], [222, 1.92], [250, 1.21], [582, 1.29], [598, 1.16], [611, 1.14]]}, {"at": "q = (1/4, 1/4, 0)", "percent_of_zone": 25.0, "modes_as_cm-1_and_gruneisen_parameter": [[175, 0.79], [188, 1.92], [200, 2.06], [228, 1.12], [236, 1.26], [263, 1.57], [564, 1.27], [609, 1.15], [633, 1.2]]}, {"at": "q = (1/4, 1/4, 1/2)", "percent_of_zone": 25.0, "modes_as_cm-1_and_gruneisen_parameter": [[166, 1.6], [180, 1.44], [203, 1.33], [228, 1.11], [244, 1.64], [261, 1.6], [558, 1.32], [609, 1.19], [627, 1.18]]}]}, "measured": ["Measured: density 7.85 g/cm³ (Mo2C type, x-ray).", "Measured on Nb2C (phase not stated): heat capacity 60.54 J/(mol K) (300 K).", "Measured on NbC0.50 (alloy): heat capacity 7.33 cal/(mol K) (300 K).", "Measured on Nb2C (phase not stated): heat capacity 14.48 cal/(mol K) (298 K).", "Measured on Nb2C (phase not stated): linear thermal expansion coefficient 8.7 10⁻⁶/K.", "Measured on Nb2C (phase not stated): linear thermal expansion coefficient 7 10⁻⁶/K (285 to 463 K).", "Measured on Nb2C (phase not stated): linear thermal expansion coefficient 8.7 10⁻⁶/K (along c)."], "ground_state": {"method": "r²SCAN", "program": "dft", "energy_above_hull_meV_per_atom": 11, "magnetic_order": "none"}, "notes_on_the_results": {"notes": ["The wavevectors were chosen by the learned potentials PET-OMAD and PET-MAD, which give 4.9 and 4.7 × 10⁻⁶/K for the mean coefficient at 300 K, on structures that the potentials relaxed and DFT didn't. In our tests such a set typically missed a denser one's mean coefficient by 1%, and one time in ten by 4%, and an axis by three times as much.", "No mode at these wavevectors has a negative Grüneisen parameter.", "In DFT the crystal has no imaginary mode at the wavevectors that were calculated for these numbers, near the volume that zero-point motion gives it. The electrons are smeared by 0.25 eV, which can hide an instability that comes from states near the Fermi level. The crystal is stable throughout the zone in the learned potentials PET-OMAD, PET-MAD and PET-OMat, on structures that the potentials relaxed and DFT didn't.", "A separate calculation of its harmonic spectrum, by frozen waves, found no imaginary mode at its own wavevectors.", "The remaining notes are on the crystal's structure and ground state.", "The crystal lies 11 meV per atom above another structure of this formula, one from the Materials Project in space group Pnma."]}, "run_times": {"this_property": ["The learned potential PET-OMAD, relaxation, and quasi-harmonic phonons in supercells (3-atom unit cell): 49 s on 4 vCPUs (AMD EPYC).", "The learned potential PET-MAD, relaxation, and quasi-harmonic phonons in supercells (3-atom unit cell): 61 s on 4 vCPUs (AMD EPYC).", "The learned potential PET-OMat, relaxation, and quasi-harmonic phonons in supercells (3-atom unit cell): 50 s on 4 vCPUs (AMD EPYC).", "r²SCAN single point, 12 runs (3 atoms, 3,600 k-points): 12 to 18 s each on 4 vCPUs (AMD EPYC), summing to 2.7 min.", "r²SCAN single point, 48 runs (12 atoms): from 6 s to 15 s (both of those: 160 k-points) on 16 vCPUs (AMD EPYC), summing to 8.9 min.", "Together these used 2.7 vCPU-hours."]}}